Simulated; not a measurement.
{"formula": "Cr2RhIr", "space_group": "Pmm2", "property": "Bader charges", "method": {"name": "r²SCAN, with Bader's analysis of the density", "program": "our DFT code", "known_error": "In our tests on over 100 crystals, our DFT code's and VASP's mean charges of an element differed by 0.01 e in the median, and by about 0.3 e at most, in perchlorates, where our DFT code's match a calculation with all the electrons."}, "notes": ["A Bader charge is not an oxidation state: in a salt it's usually smaller, and in an alloy it also counts how the atoms share the space.", "Our own script averages the atoms' charges, and gives any maximum of the density on a bond between two like atoms of a non-metal or metalloid to those atoms.", "Electrons between the atoms, as in an electride, count as an atom's unless the density has a maximum there.", "The values leave out spin–orbit coupling.", "The remaining notes are on the crystal's structure and ground state.", "A non-collinear magnetic order, of which none was calculated, may be lower.", "r²SCAN can give a metal moments that are too large, or that the real one lacks, and can choose the wrong order.", "r²SCAN's large moments on Cr made several metals' volumes over 5% too large in our tests."], "caution": "The crystal's structure or ground state is in some doubt; see the notes after the results.", "structure": {"cell": {"a": 2.732, "b": 4.289, "c": 4.594}, "sites": [["Cr", "1a", 0, 0, 0], ["Cr", "1b", 0, 0.5, 0.3528], ["Rh", "1c", 0.5, 0, 0.4903], ["Ir", "1d", 0.5, 0.5, 0.8592]], "relaxed_in": "r²SCAN", "starting_structure": "a calculated one from the Alexandria database"}, "values": {"mean_charges_e": {"Cr": 0.9, "Rh": -0.73, "Ir": -1.06}, "mean_basin_volumes_Å3": {"Cr": 9.8, "Rh": 16.2, "Ir": 18.2}}, "ground_state": {"method": "r²SCAN", "program": "our DFT code", "energy_above_hull_meV_per_atom": 0, "magnetic_order": "antiferromagnetic"}, "notes_on_the_results": {"notes": ["The remaining notes are on the crystal's structure and ground state.", "In its magnetic order, a distortion strains the crystal by up to 0.3% and shifts atoms by up to 0.02 Å, which is averaged out in the structure that is given."]}, "run_times": {"this_property": ["Our DFT code, r²SCAN single point with Bader charges (8 atoms, 810 k-points, spin-polarised): 39 s on 16 vCPUs (AMD EPYC)."]}}